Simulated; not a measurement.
{"formula": "CaLa3Ni", "space_group": "C2/m", "property": "plasma frequency and Fermi velocity", "method": {"name": "r²SCAN", "program": "The DFT code and BoltzTraP2 26.3.1", "known_error": "In our tests on 28 metals, its plasma frequencies missed the measured ones by 13% in the median and were mostly too high, most of all in the magnets Fe and FeSn, at 1.7 and 2.6 times the measured."}, "notes": ["BoltzTraP2 interpolated the bands from 1224 irreducible k-points. The sums over the Fermi surface are at 300 K, without spin–orbit coupling. The plasma frequency is Drude's, unscreened. All electrons are taken to have one mean free path λ, which isn't calculated. Correlations that make electrons heavier are left out.", "These are the figures of the magnetic order that is given, and can change much with that order."], "caution": "The crystal's structure or ground state is in some doubt; see the notes after the results.", "structure": {"cell": {"a": 16.312, "b": 3.99, "c": 12.752, "beta": 124.45}, "sites": [["Ca", "4i", 0.1063, 0, 0.4519], ["La", "4i", 0.0817, 0, 0.9431], ["La", "4i", 0.3468, 0, 0.7686], ["La", "4i", 0.3471, 0, 0.2391], ["Ni", "4i", 0.2662, 0, 0.9516]], "relaxed_in": "r²SCAN", "starting_structure": "a calculated one from the Alexandria database"}, "values": {"plasma_frequency_eV": 1.66, "rms_fermi_velocity_1e5_m_per_s": 2.08, "resistivity_times_mean_free_path_1e-16_ohm_m2": 40.0, "lowest_plasma_frequency_eV": 1.32, "highest_plasma_frequency_eV": 1.83, "resistivity_times_mean_free_path_along_best_axis_1e-16_ohm_m2": 34.1, "resistivity_times_mean_free_path_along_worst_axis_1e-16_ohm_m2": 58.6, "spin_polarisation_of_current_percent": 9}, "ground_state": {"method": "r²SCAN", "program": "dft", "energy_above_hull_meV_per_atom": 48, "magnetic_order": "ferrimagnetic", "kind_of_order_is_decided_in_this_method": false}, "notes_on_the_results": {"notes": ["The plasma frequency is 1.83 eV along b, 1.78 at 9° from a and 1.32 at 9° from the normal to the ab plane, with a root mean square of 1.66.", "The resistivity times λ is 34.1 × 10⁻¹⁶ Ω m² along b, 35.0 at 8° from a and 58.6 at 8° from the normal to the ab plane, with a harmonic mean of 40.0.", "The mean plasma frequency is 1.22 eV for the majority spin and 1.12 eV for the minority spin, which add in squares. In these sums the two spins have 0.40 and 0.43 states per eV and atom, with root-mean-square velocities of 2.21 and 1.95 × 10⁵ m/s. With one relaxation time, the current's spin polarisation is 9%, in favour of the majority spin.", "The remaining notes are on the crystal's structure and ground state.", "DFT often gives a metal weak moments that the real one lacks, so this one's may not be real."]}, "run_times": {"this_property": ["r²SCAN single point with band energies, 8 runs (10 atoms, 300 k-points, spin-polarised): from 84 s (bands at 69 k-points) to 2.6 min (bands at 320 k-points) on 16 vCPUs (AMD EPYC), summing to 16 min.", "BoltzTraP2, band interpolation and Boltzmann transport, 4 runs (10 atoms): from 3 s (17 bands, 69 irreducible k-points) to 24 s (19 bands, 1,224 irreducible k-points) on 4 vCPUs (AMD EPYC), summing to 36 s.", "Together these used 4.2 vCPU-hours."]}}